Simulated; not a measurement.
{"formula": "V2WCr3", "space_group": "Cmmm", "property": "electric field gradients and quadrupole couplings", "method": {"name": "r²SCAN", "program": "dft", "known_error": "In our tests on 74 crystals, none a known magnet or with a U, 83 quadrupole couplings lay typically 10% from the measured ones, but small ones can be far off, and in four salts with nearly degenerate d orbitals Fe's Mössbauer splittings were mostly 1.6 to 3 times too large."}, "notes": ["The gradients are for atoms at rest. Vzz is the tensor's principal value of largest size. A coupling is the size of eQVzz/h, for the isotope's tabulated quadrupole moment Q (Stone, IAEA, INDC(NDS)-0833, 2021). A site's number counts its element's sites in the structure's order.", "Spin–orbit coupling is left out, which can move the gradients at and beside W. In our tests it moved some heavy elements' by next to nothing, and Bi's in Bi₂Se₃ by over half.", "We haven't compared a gradient at W with measurement, so the known error doesn't cover it.", "The gradients are those of the magnetic state, whose order, uneven filling of the orbitals or slight distortion can give a site a gradient or an asymmetry that the structure's symmetry forbids. Where it makes a site's atoms differ, the largest is given. An NQR line leaves out the hyperfine field of that order, which would split it.", "The remaining notes are on the crystal's structure and ground state.", "r²SCAN puts the magnetic metals Cr, Fe and Co too low in energy beside many of their compounds, so one that has been made can seem unstable, most of all where that element is among its competing phases.", "r²SCAN can give a metal moments that are too large, or that the real one lacks, and can choose the wrong order."], "caution": "Some of these results are doubtful; see the notes after them.", "structure": {"cell": {"a": 4.205, "b": 12.53, "c": 2.97}, "sites": [["V", "4i", 0, 0.3316, 0], ["W", "2a", 0, 0, 0], ["Cr", "2c", 0.5, 0, 0.5], ["Cr", "4j", 0, 0.1685, 0.5]], "relaxed_in": "r²SCAN", "starting_structure": "a calculated one from the Alexandria database"}, "values": {"sites": {"V": {"Vzz_1e21_V_per_m2": 0.01}, "W": {"Vzz_1e21_V_per_m2": -1.81, "asymmetry": 0.28}, "Cr1": {"Vzz_1e21_V_per_m2": -0.78, "asymmetry": 0.82, "isotope": "53Cr", "quadrupole_coupling_size_MHz": 2.84, "highest_NQR_line_MHz": 1.57}, "Cr2": {"Vzz_1e21_V_per_m2": -0.38, "asymmetry": 0.35, "isotope": "53Cr", "quadrupole_coupling_size_MHz": 1.38, "highest_NQR_line_MHz": 0.701}}}, "ground_state": {"method": "r²SCAN", "program": "dft", "energy_above_hull_meV_per_atom": 80, "magnetic_order": "ferrimagnetic"}, "notes_on_the_results": {"notes": ["At V, a coarser mesh of k-points changes the gradient by 166%.", "By Löwdin's projections, V's d orbitals hold 3.90 electrons, and dxy + dx²−y² − (dxz + dyz)/2 − dz² is −0.01, with z along the axis of Vzz. These counts move charge from anions to cations, so they compare only between sites with like neighbours, and to about 0.03 electron. A positive imbalance makes Vzz more positive, but uneven p orbitals, which aren't counted, often outweigh it.", "At W, Cr1 and Cr2, a coarser mesh of k-points may change the gradient by up to a quarter, or by 0.04 × 10²¹ V/m² where it is small.", "At V the asymmetry comes out as 0.57, with Vzz along c, and 51V's coupling and highest NQR line as 0.011 and 0.002 MHz. Only Vzz is given as a value, and it shows only that the gradient is near zero, since in a metal so small a one may be mostly the k-mesh's noise.", "Where the asymmetry is near 1, Vzz's sign and axis say little."]}, "run_times": {"this_property": ["r²SCAN single point with electric field gradients, 2 runs (6 atoms, spin-polarised): 55 s (2,250 k-points) and 1.7 min (5,100 k-points) on 16 vCPUs (AMD EPYC).", "r²SCAN single point (6 atoms, 1,056 k-points, spin-polarised): 1.9 min on 4 vCPUs (AMD EPYC).", "Together these used 50 vCPU-minutes."]}}